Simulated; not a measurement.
{"formula": "BaHf(PO4)2", "space_group": "C2/m", "property": "elastic stiffness", "method": {"name": "r²SCAN, from the stresses under strains of about 1% with the atoms relaxed, at 0 K", "program": "dft", "known_error": "In our tests of r²SCAN on semiconductors and insulators without moments, the bulk modulus was typically 6% from the measured one (167 crystals), and the shear modulus 4%, mostly too high (57)."}, "notes": ["The constants are the independent ones, in Voigt's notation, with x along a and y in the plane of a and b.", "The first three moduli are a polycrystal's, as Hill's means of Reuss's and Voigt's bounds, and they give the sound speeds and the Debye temperature. The hydrostatic bulk modulus is a single crystal's, in the limit of zero pressure. The minimum conductivity is Cahill's estimate of what vibrations alone would carry in the same solid fully disordered, at high temperature, and isn't the crystal's.", "An elastically stable crystal can still have unstable vibrations.", "The values leave out spin–orbit coupling.", "The remaining notes are on the crystal's structure and ground state.", "The gap in r²SCAN is typically 20 to 30% too narrow, by our tests."], "structure": {"cell": {"a": 8.546, "b": 5.313, "c": 7.892, "beta": 93.46}, "sites": [["Ba", "2a", 0, 0, 0], ["Hf", "2c", 0, 0, 0.5], ["P", "4i", 0.3636, 0, 0.719], ["O", "4i", 0.2282, 0, 0.5828], ["O", "4i", 0.313, 0, 0.8991], ["O", "8j", 0.0349, 0.2637, 0.3111]], "relaxed_in": "r²SCAN", "starting_structure": "a calculated one from the Materials Project"}, "values": {"bulk_modulus_GPa": 63.3, "shear_modulus_GPa": 38.0, "young_modulus_GPa": 95.1, "poisson_ratio": 0.25, "elastically_stable": true, "elastic_constants_GPa": {"C11": 75.1, "C12": 48.9, "C13": 29.2, "C22": 192, "C23": 55.7, "C33": 115, "C44": 45.7, "C55": 31.1, "C66": 44.0, "C15": -13.6, "C25": -17.7, "C35": -6.4, "C46": -12.9}, "density_g_per_cm3": 4.7, "hydrostatic_bulk_modulus_GPa": 54.3, "bulk_modulus_bounds_GPa": [54.3, 72.2], "shear_modulus_bounds_GPa": [35.4, 40.7], "universal_anisotropy_index": 1.1, "bulk_over_shear_modulus": 1.66, "young_moduli_along_x_y_z_GPa": [57.7, 145, 95.2], "linear_compressibilities_along_x_y_z_per_TPa": [11.6, 1.3, 5.51], "longitudinal_sound_speed_km_per_s": 4.93, "transverse_sound_speed_km_per_s": 2.85, "mean_sound_speed_km_per_s": 3.16, "debye_temperature_K": 382, "minimum_lattice_thermal_conductivity_W_per_m_K": 0.98}, "ground_state": {"method": "r²SCAN", "program": "dft", "energy_above_hull_meV_per_atom": 0, "magnetic_order": "none"}, "run_times": {"this_property": ["r²SCAN relaxation in a fixed cell for the elastic constants, 9 runs (12 atoms, 108 k-points): from 6 s (2 steps) to 16 s (6 steps) on 16 vCPUs (AMD EPYC), summing to 1.7 min."]}}